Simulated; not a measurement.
{"formula": "La4ReBr5", "space_group": "C2/m", "property": "orbital make-up of the electronic states", "method": {"name": "r²SCAN+rVV10, with Löwdin's projections of the states", "program": "our DFT code", "known_error": "In our tests on 61 crystals, our DFT code and VASP agreed within 0.05 eV on a centre and 1 point on a share nine times in ten, but another choice of orbitals often changes a share by 10 to 60% of itself, and typically moves a centre by 0.1 eV, or by 0.3 for an early metal's d and 0.7 for a metal's p."}, "notes": ["Our DFT code projects the states on free atoms' orbitals, made orthogonal by Löwdin's method, and our own script averages over energy, so counts and shares are approximate.", "A shell's centre is the mean energy of the middle 80% of its filled states, over all its element's atoms, and its marks are the means around their 10% and 90% points. Its count includes its share of the bonds, so a formally empty shell has one too.", "Energies are from the Fermi level, and states are counted down to −12 eV, or −17 for La 5d and Br 4p. A shell may have gaps between its marks, so its centre is a mean and needn't be a level. Weight in a distant band can pull a mark far out, and the centre too.", "Densities of states are of both spins, and are converged to about 5%, except beside narrow peaks and in dips. Those at the Fermi level are averaged over about 0.1 eV, so beside a steep edge they take in its tail.", "The rest of the states lies in shells that aren't named, such as most elements' outer s, or in no orbital, as between the atoms. Most metals' empty p shells aren't projected on, so their neighbours' counts and shares take in part of that weight.", "The d shell of La is wide enough to take in part of the neighbours' states, so its weight in the filled states and at the Fermi level can be too high.", "The f shell of La is empty in the free atom, so its count is mixed in from other states, and its weight in the filled states and at the Fermi level depends much on the projection.", "These states are calculated without spin–orbit coupling, which would split Br 4p and Re 5d."], "values": {"filled_shells": {"La 5d": {"electrons_per_atom": 1.9, "centre_eV": -2.84, "lower_mark_eV": -5.8, "upper_mark_eV": -0.4}, "La 4f": {"electrons_per_atom": 0.2, "centre_eV": -2.08, "lower_mark_eV": -5.1, "upper_mark_eV": -0.4}, "Re 5d": {"electrons_per_atom": 6.1, "centre_eV": -1.69, "lower_mark_eV": -2.5, "upper_mark_eV": -0.8}, "Br 4p": {"electrons_per_atom": 5.3, "centre_eV": -5.25, "lower_mark_eV": -6.0, "upper_mark_eV": -4.6}}, "states_at_the_fermi_level_per_eV_per_atom": 0.48, "mean_states_per_eV_per_atom_in_ranges_from_the_fermi_level": {"−1.5 to 0 eV": 0.45, "−0.3 to 0 eV": 0.39, "0 to 0.3 eV": 0.55, "0 to 1.5 eV": 0.7}, "shares_at_the_fermi_level_percent": {"La 5d": 68, "La 4f": 7, "Re 5d": 6, "Br 4p": 6, "the rest": 13}, "states_at_the_fermi_level_per_eV_per_atom_of_its_element": {"La 5d": 0.81, "La 4f": 0.079, "Re 5d": 0.29, "Br 4p": 0.054}}, "structure": {"cell": {"a": 18.656, "b": 4.293, "c": 9.002, "beta": 108.35}, "sites": [["La", "4i", 0.1483, 0, 0.0771], ["La", "4i", 0.4898, 0, 0.7636], ["Re", "2a", 0, 0, 0], ["Br", "2c", 0, 0, 0.5], ["Br", "4i", 0.3181, 0, 0.6655], ["Br", "4i", 0.3347, 0, 0.1631]], "relaxed_in": "r²SCAN+rVV10", "starting_structure": "a calculated one from the Alexandria database"}, "ground_state": {"method": "r²SCAN+rVV10", "program": "our DFT code", "energy_above_hull_meV_per_atom": 49, "magnetic_order": "none"}, "notes_on_the_results": {"notes": ["Within 1.5 eV of the Fermi level the density of states, per eV and atom and averaged over about 0.1 eV, is highest (2.09) at the upper end of that range. Within 1.5 eV of the Fermi level it is lowest (0.12) at −0.55 eV.", "The remaining notes are on the crystal's structure and ground state.", "Spin–orbit coupling takes the ground state's density of states at the Fermi level from 0.48 to 0.35 per eV per atom."]}, "run_times": {"this_property": ["Our DFT code, r²SCAN+rVV10 single point with density of states (10 atoms, 324 k-points, 2,048-point k-mesh for the density of states): 2.8 min on 16 vCPUs (Intel Xeon)."]}}